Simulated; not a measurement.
{"series": "AlN with n Ti on cation sites and n C on anion sites, in a cell of 48 formula units, stress-free", "what_changes": "the number n", "about": "These values are gathered from the members' own records, and the series may have further members that aren't given here. A pair of members is compared in the methods that have both. The methods disagree on it if two put it in opposite orders, each by more than any stated margin, and it's otherwise too close to tell if one is within that margin. Signs are counted likewise. A percentage is null where the mean size is within the margin. Agreement between methods doesn't show that they're right.", "quantities": [{"quantity": "the rock salt phase's energy over the wurtzite phase's, in meV per formula unit", "methods_and_checks": ["DFT, from structures that the learned potential PET-MAD proposed. Each semilocal functional has its own relaxations, and any other method is a single point on those of r²SCAN+rVV10. Rock salt's cations are always quasi-random. The nearest checks against measurements follow, for r²SCAN+rVV10. The dopant's share past which rock salt is lower than wurtzite, against where it first appears in films: 33% off on 4 values (mark 25%). This missed our marks. It's 49% against 35 to 40% in AlScN, 37% against 58% in ZnMgO, and 19% against 30% in AlCrN."], "members": [{"member": "n = 0 (Al48N48)", "r²SCAN+rVV10": 300.9, "r²SCAN": 342.2, "PBEsol": 208.7, "LDA": 194.0, "HSE06": 290.4, "RPA@r²SCAN": 313.4}, {"member": "n = 1 (Al47TiCN47)", "r²SCAN+rVV10": 291.8, "r²SCAN": 333.4, "PBEsol": 198.9, "LDA": 184.1, "HSE06": 282.0}, {"member": "n = 2 (Al46Ti2C2N46)", "r²SCAN+rVV10": 281.6, "r²SCAN": 323.4, "PBEsol": 188.1, "LDA": 173.2, "HSE06": 272.8}, {"member": "n = 4 (Al44Ti4C4N44)", "r²SCAN+rVV10": 251.1, "r²SCAN": 293.4, "PBEsol": 156.0, "LDA": 140.7, "HSE06": 243.0}], "agreement": {"margin": 2.0, "all methods": {"on_each_member's_sign": {"agree": 4, "disagree": 0}, "on_each_pair's_order": {"agree": 6, "disagree": 0}}, "r²SCAN against r²SCAN+rVV10": {"on_each_member's_sign": {"agree": 4, "disagree": 0}, "on_each_pair's_order": {"agree": 6, "disagree": 0}, "mean_difference": 41.7, "mean_absolute_difference_as_percent_of_the_mean_size": 14.8, "mean_absolute_difference_in_changes_between_members_as_percent_of_their_mean_size": 2.0}, "PBEsol against r²SCAN+rVV10": {"on_each_member's_sign": {"agree": 4, "disagree": 0}, "on_each_pair's_order": {"agree": 6, "disagree": 0}, "mean_difference": -93.4, "mean_absolute_difference_as_percent_of_the_mean_size": 33.2, "mean_absolute_difference_in_changes_between_members_as_percent_of_their_mean_size": 5.8}, "LDA against r²SCAN+rVV10": {"on_each_member's_sign": {"agree": 4, "disagree": 0}, "on_each_pair's_order": {"agree": 6, "disagree": 0}, "mean_difference": -108.0, "mean_absolute_difference_as_percent_of_the_mean_size": 38.5, "mean_absolute_difference_in_changes_between_members_as_percent_of_their_mean_size": 7.0}, "HSE06 against r²SCAN+rVV10": {"on_each_member's_sign": {"agree": 4, "disagree": 0}, "on_each_pair's_order": {"agree": 6, "disagree": 0}, "mean_difference": -9.3, "mean_absolute_difference_as_percent_of_the_mean_size": 3.3, "mean_absolute_difference_in_changes_between_members_as_percent_of_their_mean_size": 5.1}}}, {"quantity": "the wurtzite phase's gap, in eV", "methods_and_checks": ["DFT, from structures that the learned potential PET-MAD proposed. Each semilocal functional has its own relaxations, and any other method is a single point on those of r²SCAN+rVV10. The gap counts a defect's level. The nearest checks against measurements follow. The HSE06 gap, against AlScN, AlBN, AlYN and ZnMgO films: 12% off on 13 values (mark 10%); the changes are 39% off; 7 of 8 go the right way. This missed our marks."], "members": [{"member": "n = 0 (Al48N48)", "r²SCAN+rVV10": 4.89, "r²SCAN": 4.9, "PBEsol": 4.11, "LDA": 4.42, "HSE06": 5.63, "G₀W₀@r²SCAN": 6.42}, {"member": "n = 1 (Al47TiCN47)", "r²SCAN+rVV10": 3.94, "r²SCAN": 3.93, "PBEsol": 3.49, "LDA": 3.5, "HSE06": 4.99}, {"member": "n = 2 (Al46Ti2C2N46)", "r²SCAN+rVV10": 3.82, "r²SCAN": 3.82, "PBEsol": 3.36, "LDA": 3.36, "HSE06": 4.83}, {"member": "n = 4 (Al44Ti4C4N44)", "r²SCAN+rVV10": 3.09, "r²SCAN": 3.1, "PBEsol": 2.71, "LDA": 2.72, "HSE06": 3.94}], "agreement": {"margin": 0.03, "all methods": {"on_each_member's_sign": {"agree": 4, "disagree": 0}, "on_each_pair's_order": {"agree": 6, "disagree": 0}}, "r²SCAN against r²SCAN+rVV10": {"on_each_member's_sign": {"agree": 4, "disagree": 0}, "on_each_pair's_order": {"agree": 6, "disagree": 0}, "mean_difference": 0.0025, "mean_absolute_difference_as_percent_of_the_mean_size": 0.2, "mean_absolute_difference_in_changes_between_members_as_percent_of_their_mean_size": 1.3}, "PBEsol against r²SCAN+rVV10": {"on_each_member's_sign": {"agree": 4, "disagree": 0}, "on_each_pair's_order": {"agree": 6, "disagree": 0}, "mean_difference": -0.517, "mean_absolute_difference_as_percent_of_the_mean_size": 13.2, "mean_absolute_difference_in_changes_between_members_as_percent_of_their_mean_size": 21.9}, "LDA against r²SCAN+rVV10": {"on_each_member's_sign": {"agree": 4, "disagree": 0}, "on_each_pair's_order": {"agree": 6, "disagree": 0}, "mean_difference": -0.435, "mean_absolute_difference_as_percent_of_the_mean_size": 11.1, "mean_absolute_difference_in_changes_between_members_as_percent_of_their_mean_size": 5.8}, "HSE06 against r²SCAN+rVV10": {"on_each_member's_sign": {"agree": 4, "disagree": 0}, "on_each_pair's_order": {"agree": 6, "disagree": 0}, "mean_difference": 0.913, "mean_absolute_difference_as_percent_of_the_mean_size": 23.2, "mean_absolute_difference_in_changes_between_members_as_percent_of_their_mean_size": 19.7}}}, {"quantity": "the barrier to uniform reversal by the layered hexagonal structure, in meV per formula unit", "methods_and_checks": ["DFT, from structures that the learned potential PET-MAD proposed. Each semilocal functional has its own relaxations, and any other method is a single point on those of r²SCAN+rVV10. A barrier is its top over the starting state, so it leaves out the larger climb from any lower structure on the way. Barriers have no measured values. The nearest checks against measurements follow, for r²SCAN+rVV10. The steepest slope of a uniform reversal's energy against its polarisation, in stress-free cells, against alloy films' coercive fields: 4.0 times as large on 9 values (mark 50%). This missed our marks. In clamped AlScN it's 6 times. Films switch by nuclei and moving walls. That slope's relative changes, against those of coercive fields: the changes are 39% off; 12 of 14 go the right way. This met our marks."], "members": [{"member": "n = 0 (Al48N48)", "r²SCAN+rVV10": 226.2, "r²SCAN": 234.8, "PBEsol": 194.5, "LDA": 194.1, "HSE06": 223.6, "RPA@r²SCAN": 243.0}, {"member": "n = 1 (Al47TiCN47)", "r²SCAN+rVV10": 214.8, "r²SCAN": 223.4, "PBEsol": 182.8, "LDA": 182.0, "HSE06": 212.3}, {"member": "n = 2 (Al46Ti2C2N46)", "r²SCAN+rVV10": 203.5, "r²SCAN": 212.2, "PBEsol": 171.2, "LDA": 170.1, "HSE06": 201.1}, {"member": "n = 4 (Al44Ti4C4N44)", "r²SCAN+rVV10": 173.3, "r²SCAN": 182.1, "PBEsol": 141.2, "LDA": 139.0, "HSE06": 171.8}], "agreement": {"margin": 2.0, "all methods": {"on_each_member's_sign": {"agree": 4, "disagree": 0}, "on_each_pair's_order": {"agree": 6, "disagree": 0}}, "r²SCAN against r²SCAN+rVV10": {"on_each_member's_sign": {"agree": 4, "disagree": 0}, "on_each_pair's_order": {"agree": 6, "disagree": 0}, "mean_difference": 8.67, "mean_absolute_difference_as_percent_of_the_mean_size": 4.2, "mean_absolute_difference_in_changes_between_members_as_percent_of_their_mean_size": 0.4}, "PBEsol against r²SCAN+rVV10": {"on_each_member's_sign": {"agree": 4, "disagree": 0}, "on_each_pair's_order": {"agree": 6, "disagree": 0}, "mean_difference": -32.0, "mean_absolute_difference_as_percent_of_the_mean_size": 15.7, "mean_absolute_difference_in_changes_between_members_as_percent_of_their_mean_size": 1.1}, "LDA against r²SCAN+rVV10": {"on_each_member's_sign": {"agree": 4, "disagree": 0}, "on_each_pair's_order": {"agree": 6, "disagree": 0}, "mean_difference": -33.2, "mean_absolute_difference_as_percent_of_the_mean_size": 16.2, "mean_absolute_difference_in_changes_between_members_as_percent_of_their_mean_size": 4.2}, "HSE06 against r²SCAN+rVV10": {"on_each_member's_sign": {"agree": 4, "disagree": 0}, "on_each_pair's_order": {"agree": 6, "disagree": 0}, "mean_difference": -2.25, "mean_absolute_difference_as_percent_of_the_mean_size": 1.1, "mean_absolute_difference_in_changes_between_members_as_percent_of_their_mean_size": 2.0}}}, {"quantity": "the barrier on the lowest free path found, in meV per formula unit", "methods_and_checks": ["DFT, from structures that the learned potential PET-MAD proposed. Each semilocal functional has its own relaxations, and any other method is a single point on those of r²SCAN+rVV10. A barrier is its top over the starting state, so it leaves out the larger climb from any lower structure on the way. On a free path the rows of atoms needn't reverse in step, so its barrier depends on the cell's size. The main method is r²SCAN+rVV10. The other methods have only the saddle that is highest in the main one. Barriers have no measured values. The nearest checks against measurements follow, for r²SCAN+rVV10. The steepest slope of a uniform reversal's energy against its polarisation, in stress-free cells, against alloy films' coercive fields: 4.0 times as large on 9 values (mark 50%). This missed our marks. In clamped AlScN it's 6 times. Films switch by nuclei and moving walls. That slope's relative changes, against those of coercive fields: the changes are 39% off; 12 of 14 go the right way. This met our marks."], "members": [{"member": "n = 0 (Al48N48)", "r²SCAN+rVV10": 95.0, "r²SCAN": 91.4, "PBEsol": 92.5, "LDA": 96.0, "HSE06": 92.0}, {"member": "n = 1 (Al47TiCN47)", "r²SCAN+rVV10": 92.2, "r²SCAN": 88.7, "PBEsol": 89.5, "LDA": 92.9, "HSE06": 89.2}, {"member": "n = 2 (Al46Ti2C2N46)", "r²SCAN+rVV10": 90.7, "r²SCAN": 87.2, "PBEsol": 88.1, "LDA": 91.5, "HSE06": 87.7}, {"member": "n = 4 (Al44Ti4C4N44)", "r²SCAN+rVV10": 84.1, "r²SCAN": 80.9, "PBEsol": 81.6, "LDA": 84.6, "HSE06": 81.2}], "agreement": {"margin": 2.0, "all methods": {"on_each_member's_sign": {"agree": 4, "disagree": 0}, "on_each_pair's_order": {"agree": 5, "disagree": 0, "too_close_to_tell": 1}}, "r²SCAN against r²SCAN+rVV10": {"on_each_member's_sign": {"agree": 4, "disagree": 0}, "on_each_pair's_order": {"agree": 5, "disagree": 0, "too_close_to_tell": 1}, "mean_difference": -3.45, "mean_absolute_difference_as_percent_of_the_mean_size": 3.8, "mean_absolute_difference_in_changes_between_members_as_percent_of_their_mean_size": 3.5}, "PBEsol against r²SCAN+rVV10": {"on_each_member's_sign": {"agree": 4, "disagree": 0}, "on_each_pair's_order": {"agree": 5, "disagree": 0, "too_close_to_tell": 1}, "mean_difference": -2.58, "mean_absolute_difference_as_percent_of_the_mean_size": 2.8, "mean_absolute_difference_in_changes_between_members_as_percent_of_their_mean_size": 2.0}, "LDA against r²SCAN+rVV10": {"on_each_member's_sign": {"agree": 4, "disagree": 0}, "on_each_pair's_order": {"agree": 5, "disagree": 0, "too_close_to_tell": 1}, "mean_difference": 0.75, "mean_absolute_difference_as_percent_of_the_mean_size": 0.8, "mean_absolute_difference_in_changes_between_members_as_percent_of_their_mean_size": 4.7}, "HSE06 against r²SCAN+rVV10": {"on_each_member's_sign": {"agree": 4, "disagree": 0}, "on_each_pair's_order": {"agree": 5, "disagree": 0, "too_close_to_tell": 1}, "mean_difference": -2.97, "mean_absolute_difference_as_percent_of_the_mean_size": 3.3, "mean_absolute_difference_in_changes_between_members_as_percent_of_their_mean_size": 0.9}}}, {"quantity": "the polarisation that reverses by the layered hexagonal structure, in μC/cm²", "methods_and_checks": ["DFT, from structures that the learned potential PET-MAD proposed. Each semilocal functional has its own relaxations, and any other method is a single point on those of r²SCAN+rVV10. The nearest checks against measurements follow, for r²SCAN+rVV10. The polarisation, against the remanent one of AlScN, AlBN, AlYN, AlGdN, GaScN and ZnMgO films: 7% off on 15 values (mark 10%); the changes are 37% off; 6 of 6 go the right way. This met our marks."], "members": [{"member": "n = 0 (Al48N48)", "r²SCAN+rVV10": 135.0, "r²SCAN": 134.7, "PBEsol": 133.8, "LDA": 136.0}, {"member": "n = 1 (Al47TiCN47)", "r²SCAN+rVV10": 134.0, "r²SCAN": 133.8, "PBEsol": 132.8, "LDA": 135.0}, {"member": "n = 2 (Al46Ti2C2N46)", "r²SCAN+rVV10": 133.0, "r²SCAN": 132.9, "PBEsol": 131.8, "LDA": 133.8}, {"member": "n = 4 (Al44Ti4C4N44)", "r²SCAN+rVV10": 131.9, "r²SCAN": 131.9, "PBEsol": 130.5, "LDA": 132.4}], "agreement": {"margin": 0.3, "all methods": {"on_each_member's_sign": {"agree": 4, "disagree": 0}, "on_each_pair's_order": {"agree": 6, "disagree": 0}}, "r²SCAN against r²SCAN+rVV10": {"on_each_member's_sign": {"agree": 4, "disagree": 0}, "on_each_pair's_order": {"agree": 6, "disagree": 0}, "mean_difference": -0.15, "mean_absolute_difference_as_percent_of_the_mean_size": 0.1, "mean_absolute_difference_in_changes_between_members_as_percent_of_their_mean_size": 9.7}, "PBEsol against r²SCAN+rVV10": {"on_each_member's_sign": {"agree": 4, "disagree": 0}, "on_each_pair's_order": {"agree": 6, "disagree": 0}, "mean_difference": -1.25, "mean_absolute_difference_as_percent_of_the_mean_size": 0.9, "mean_absolute_difference_in_changes_between_members_as_percent_of_their_mean_size": 5.8}, "LDA against r²SCAN+rVV10": {"on_each_member's_sign": {"agree": 4, "disagree": 0}, "on_each_pair's_order": {"agree": 6, "disagree": 0}, "mean_difference": 0.825, "mean_absolute_difference_as_percent_of_the_mean_size": 0.6, "mean_absolute_difference_in_changes_between_members_as_percent_of_their_mean_size": 16.5}}}]}